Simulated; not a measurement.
{"film": "amorphous As₂Se₃", "gas": "H₂O", "bond": "Se–Se", "reaction": "Se–Se + H₂O → Se–OH + H–Se", "method": "Plane-wave PAW DFT in VASP 6.6.1, at Γ, in fixed periodic cells with one molecule and no spin. The learned potential PET-MAD, with D3(BJ), proposed paths from each bond's roomiest sides, chose the bonds that DFT repeats, and chose the optimiser's steps. r²SCAN+rVV10 converged every minimum and saddle on its own forces at 400 eV, and relaxed down both sides of each saddle. Vibrations, and the energies that an outcome or a doubt quotes, are also at those settings. The other energies are single points at those structures, at 600 eV and with harder PAW datasets for most non-metals, in r²SCAN+rVV10, r²SCAN, rev-vdW-DF2 and PBE0-D3(BJ), of which the last three may prefer other structures. The top and the products were also tried as a triplet and with opposed spins, in r²SCAN+rVV10.", "cells": "The film is modelled by 6 periodic cells, with no surface, which were chosen from 10 for a low energy and a wide gap. First a learned NEP potential quenched them from the melt at a median of about 0.5 K/ps under 0.3 GPa, and the learned PET-MAD-S 1.6 annealed those. r²SCAN, in an earlier build of our DFT code, then aged each by keeping whichever of over 100 local disturbances lowered it, and r²SCAN+rVV10 relaxed it to zero stress. This record uses 5 of them, with their atoms relaxed again in VASP.", "atoms_in_a_cell": {"As": 42, "Se": 63}, "check_against_measurements": "These reactions missed our check against the literature, which is thin, and covers only H₂O and H₂ at Si–O, Ge–O, Si–Si and Si–N. With zero-point energies, r²SCAN+rVV10's lowest energies of reaction were 0.5 to 1.6 eV under four measured enthalpies, in silica, a sodium silicate and amorphous silicon, with one sign right. That mean error of 1.1 eV, or 530% of their size, misses both our first mark of 35% and the looser 0.3 eV that replaced it. Looking afterwards, we found each measured value between our lowest and typical ones, so these quickly made cells' most strained bonds are probably weaker than those that such measurements see. Only two of three measured orders were right, as H₂ came out harder to free from silicon than from its nitride. Two barriers met their mark of 25% on average, which says little: H₂'s release from silicon was 36% too high, and SiO₂'s typical barrier for H₂O matched a value that a model only extrapolates from the growth of cracks.", "known_errors": "In 14 such reactions of small molecules, all four functionals put the top too low against CCSD(T), by 0.16 to 0.23 eV on average (12 to 18%). So their agreement doesn't bound the error, and a rate may be 10³ to 10⁴ times too high at 25 °C, though tunnelling would raise the true one. Their energies of reaction were 0.03 to 0.05 eV off (4 to 8%). At 26 bonds in films, none of them a sulphide or selenide, our second DFT code agreed in r²SCAN+rVV10 to about 0.01 eV (1 to 2%). So did a 2×2×2 mesh, but for In₂O₃ and silicon's Si–Si, where it was 0.05 to 0.08 eV higher (3 to 13%). The search can miss the molecule's lowest pose near a bond, which leaves a barrier too low. The rest is by the learned potential. In a cell twice as wide, tops moved by 0.05 eV on average (3%) and products by 0.08 eV (13%), mostly down. The choice of random bonds leaves a typical value unsure by about 0.2 eV (11% of a top, and 27% of an energy of reaction), and a lowest value depends on these cells' few most strained bonds. In eight cases of silicon's compounds with no metal, a search with twice the effort moved no lowest or median top or energy of reaction by over 0.07 eV (7% of their mean size).", "definitions": "The molecule H–Y splits across one of the film's bonds M–X, to give M–Y and X–H. Here M is Se, X is Se, and Y is the molecule's O. Energies over the free gas include the strain of making room in a cell of fixed volume, which a surface would spare, and which can outweigh the bonds' own energies in a dense film or for a large molecule. The molecule reacts alone, inside the film. A second molecule, a surface, a charge or a radical can lower the barrier greatly. Other reactions, as where H goes to an atom that isn't bonded to M, weren't searched, and may be easier or end lower. These products too may lie lower once they have moved further apart. The top is the path's highest saddle, and the barrier counts from the lowest minimum found before it, which is usually the intact molecule near the bond or bound to M. Its way through the film to that minimum isn't included, and may be the slower step. The potential also proposed other forms of the molecule and of the products near the path's two ends, and the ways between those and the path weren't followed. The energy of reaction is that of the products' lowest form found. Where the film relaxed lower once the gas was taken away, energies count from that. Rates are for one bond, by harmonic transition-state theory, with no tunnelling or back reaction. Only the molecule, M, X and X's own H vibrate, none more softly than 60 cm⁻¹. A prefactor goes with the barrier as given, and so holds the zero-point term. The rate at 1 bar is the rate once there times the chance that a molecule is there, in equilibrium with an ideal gas, and free energies have each gas at 1 bar. The film needn't last at these temperatures.", "search": "The cells have 38 such bonds, counting each from both ends. The potential searched 32 at random, and 6 more whose tops or products were their cell's lowest in a quicker look at the rest. At the random ones it found a saddle at 15, products that didn't last at 13, other bonds reacting too or instead at 3 and no path at 1. Those counts aren't DFT's.", "summary_eV": {"the lowest top over the free gas": {"r²SCAN+rVV10": 1.15, "r²SCAN": 1.34, "rev-vdW-DF2": 1.08, "PBE0-D3(BJ)": 1.22}, "the barrier at the bond with the lowest top": {"r²SCAN+rVV10": 1.38, "r²SCAN": 1.37, "rev-vdW-DF2": 1.33, "PBE0-D3(BJ)": 1.4}, "the lowest energy of reaction": {"r²SCAN+rVV10": 0.77, "r²SCAN": 0.97, "rev-vdW-DF2": 0.81, "PBE0-D3(BJ)": 0.81, "note": "A rearrangement of the film's own is taken out of it."}, "a typical top over the free gas": {"r²SCAN+rVV10": 1.66, "r²SCAN": 1.87, "rev-vdW-DF2": 1.49, "PBE0-D3(BJ)": 1.83, "note": "It's over 3 bonds. The potential found a path of this reaction's own at only 15 of 32 random bonds."}, "a typical barrier": {"r²SCAN+rVV10": 2.07, "r²SCAN": 2.09, "rev-vdW-DF2": 1.87, "PBE0-D3(BJ)": 2.22, "note": "It's over 3 bonds. The potential found a path of this reaction's own at only 15 of 32 random bonds."}, "a typical energy of reaction": {"r²SCAN+rVV10": 1.1, "r²SCAN": 1.31, "rev-vdW-DF2": 1.07, "PBE0-D3(BJ)": 1.16, "note": "It's over 3 bonds. The potential found a path of this reaction's own at only 15 of 32 random bonds."}}, "methods_agree_on": {"the sign of the lowest energy of reaction": true, "the sign of a typical energy of reaction": true, "the order of the bonds' tops": true, "the order of their energies of reaction": false}, "bonds": [{"cell": 1, "atoms_M_and_X": [48, 65], "chosen_for": "low products", "outcome": "The path has 2 saddles.", "over_the_free_gas_and_the_bare_film_eV": {"before the top": {"r²SCAN+rVV10": -0.52, "r²SCAN": -0.33, "rev-vdW-DF2": -0.48, "PBE0-D3(BJ)": -0.5}, "top": {"r²SCAN+rVV10": 1.82, "r²SCAN": 2.04, "rev-vdW-DF2": 1.61, "PBE0-D3(BJ)": 2.04}, "products": {"r²SCAN+rVV10": 0.9, "r²SCAN": 1.1, "rev-vdW-DF2": 0.87, "PBE0-D3(BJ)": 0.94}}, "barrier_eV": {"r²SCAN+rVV10": 2.34, "r²SCAN": 2.36, "rev-vdW-DF2": 2.09, "PBE0-D3(BJ)": 2.54}, "r²SCAN+rVV10": {"zero-point_energies_to_add_eV": {"before the top": 0.05, "top": -0.06, "products": -0.02}, "top's_imaginary_wavenumber_with_the_rest_of_the_film_held_per_cm": 382, "each_step's_start,_saddle_and_end_over_the_path's_start,_at_the_search's_settings,_eV": [[0.0, 2.3, 1.47], [1.52, 1.67, 1.4]], "bare_film": {"M's_neighbours_Å": "Se 2.36, As 2.40", "X's_neighbours_Å": "Se 2.36, As 2.46", "angles_at_X_from_M_degrees": [108], "distances_Å": {"M–X": 2.36}, "Bader_charges": {"M": -0.19, "X": -0.17}, "gap_at_Γ_eV": {"r²SCAN+rVV10": 1.53, "PBE0-D3(BJ)": 2.72}}, "before the top": {"distances_Å": {"M–X": 2.36, "M–Y": 4.18, "Y–H": 0.97, "X–H": 5.54}, "Bader_charges": {"M": -0.2, "X": -0.16, "Y": -1.25, "H": 0.6}, "Y's_neighbours_Å": "H 0.97, H 0.98", "gap_at_Γ_eV": {"r²SCAN+rVV10": 1.5, "PBE0-D3(BJ)": 2.69}}, "top": {"distances_Å": {"M–X": 2.39, "M–Y": 2.94, "Y–H": 1.6, "X–H": 1.58}, "Bader_charges": {"M": -0.13, "X": -0.02, "Y": -1.19, "H": 0.22}, "other_bonds_changed": {"made": {"As–O(Y)": 1}, "parted": {"As–Se": 1}}, "gap_at_Γ_eV": {"r²SCAN+rVV10": 1.07, "PBE0-D3(BJ)": 2.2}}, "products": {"distances_Å": {"M–X": 2.87, "M–Y": 1.88, "Y–H": 5.01, "X–H": 1.48}, "Bader_charges": {"M": 0.28, "X": -0.1, "Y": -1.09, "H": -0.03}, "Y's_neighbours_Å": "H 0.97, Se 1.88", "gap_at_Γ_eV": {"r²SCAN+rVV10": 1.46, "PBE0-D3(BJ)": 2.65}}, "atoms_about_M_at_the_top_Å": "Se(M) 0.00 0.00 0.00; As 2.15 1.00 -0.25; Se(X) -0.64 0.50 2.25; H(H) -1.57 -0.71 1.85; O(Y) -2.25 -1.72 0.80; Se 1.61 0.13 -2.47; As -1.28 -3.13 -0.02; H -2.94 -2.08 1.40; As -2.71 2.04 2.73; Se -2.20 -2.54 3.90", "rates": {"25 °C": {"log10_prefactor_per_s": 13.4, "log10_rate_once_there_per_s": -26.2, "log10_rate_at_1_bar_per_s": -26.2, "its_range_over_the_methods": [-29.6, -22.0], "free_energy_of_reaction_eV": 1.28}, "400 °C": {"log10_prefactor_per_s": 12.1, "log10_rate_once_there_per_s": -5.5, "log10_rate_at_1_bar_per_s": -8.2, "its_range_over_the_methods": [-9.9, -6.6], "free_energy_of_reaction_eV": 1.81}, "900 °C": {"log10_prefactor_per_s": 11.6, "log10_rate_once_there_per_s": 1.6, "log10_rate_at_1_bar_per_s": -2.4, "its_range_over_the_methods": [-3.3, -1.5], "free_energy_of_reaction_eV": 2.46}}}, "doubts": ["Some of these results are doubtful; see the notes after them."], "notes_on_the_results": {"doubts": ["The path's stretches weren't all joined by saddles' own descents, so it may have a further hump."]}}, {"cell": 1, "atoms_M_and_X": [58, 70], "chosen_for": "a low top", "outcome": "The path has one saddle. The products' lowest form is 0.12 eV under the path's own end.", "over_the_free_gas_and_the_bare_film_eV": {"before the top": {"r²SCAN+rVV10": -0.22, "r²SCAN": -0.01, "rev-vdW-DF2": -0.17, "PBE0-D3(BJ)": -0.19}, "top": {"r²SCAN+rVV10": 1.2, "r²SCAN": 1.41, "rev-vdW-DF2": 1.11, "PBE0-D3(BJ)": 1.24}, "products": {"r²SCAN+rVV10": 1.02, "r²SCAN": 1.23, "rev-vdW-DF2": 1.03, "PBE0-D3(BJ)": 1.02}}, "barrier_eV": {"r²SCAN+rVV10": 1.42, "r²SCAN": 1.42, "rev-vdW-DF2": 1.28, "PBE0-D3(BJ)": 1.43}, "r²SCAN+rVV10": {"zero-point_energies_to_add_eV": {"before the top": 0.05, "top": -0.06, "products": -0.01}, "top's_imaginary_wavenumber_with_the_rest_of_the_film_held_per_cm": 297, "bare_film": {"M's_neighbours_Å": "Se 2.36, As 2.46", "X's_neighbours_Å": "Se 2.36, As 2.41", "angles_at_X_from_M_degrees": [99], "distances_Å": {"M–X": 2.36}, "Bader_charges": {"M": -0.18, "X": -0.15}, "gap_at_Γ_eV": {"r²SCAN+rVV10": 1.53, "PBE0-D3(BJ)": 2.72}}, "before the top": {"distances_Å": {"M–X": 2.37, "M–Y": 3.8, "Y–H": 0.97, "X–H": 2.51}, "Bader_charges": {"M": -0.17, "X": -0.18, "Y": -1.27, "H": 0.61}, "Y's_neighbours_Å": "H 0.97, H 0.97", "gap_at_Γ_eV": {"r²SCAN+rVV10": 1.5, "PBE0-D3(BJ)": 2.67}}, "top": {"distances_Å": {"M–X": 3.86, "M–Y": 1.92, "Y–H": 1.38, "X–H": 1.62}, "Bader_charges": {"M": 0.2, "X": -0.35, "Y": -1.08, "H": 0.3}, "gap_at_Γ_eV": {"r²SCAN+rVV10": 1.49, "PBE0-D3(BJ)": 2.66}}, "products": {"distances_Å": {"M–X": 3.1, "M–Y": 1.82, "Y–H": 2.47, "X–H": 1.48}, "Bader_charges": {"M": 0.31, "X": -0.09, "Y": -1.08, "H": -0.02}, "Y's_neighbours_Å": "H 0.98, Se 1.82", "gap_at_Γ_eV": {"r²SCAN+rVV10": 1.45, "PBE0-D3(BJ)": 2.63}}, "atoms_about_M_at_the_top_Å": "Se(M) 0.00 0.00 0.00; O(Y) 0.11 -0.56 1.84; H 1.05 -0.48 2.11; As 0.41 -2.24 -0.88; H(H) -0.61 0.41 2.50; Se(X) -1.42 1.63 3.20; As -3.56 0.93 2.52", "rates": {"25 °C": {"log10_prefactor_per_s": 13.6, "log10_rate_once_there_per_s": -10.3, "log10_rate_at_1_bar_per_s": -14.0, "its_range_over_the_methods": [-17.6, -12.5], "free_energy_of_reaction_eV": 1.42}, "400 °C": {"log10_prefactor_per_s": 12.3, "log10_rate_once_there_per_s": 1.7, "log10_rate_at_1_bar_per_s": -3.5, "its_range_over_the_methods": [-5.1, -2.8], "free_energy_of_reaction_eV": 1.96}, "900 °C": {"log10_prefactor_per_s": 11.9, "log10_rate_once_there_per_s": 5.8, "log10_rate_at_1_bar_per_s": 0.3, "its_range_over_the_methods": [-0.6, 0.7], "free_energy_of_reaction_eV": 2.62}}}, "doubts": ["Some of these results are doubtful; see the notes after them."], "notes_on_the_results": {"doubts": ["The path's own end is only 0.05 eV under its top, so the way on to the products' lowest form may pass higher."]}}, {"cell": 4, "atoms_M_and_X": [48, 95], "chosen_for": "being typical", "no_result": "r²SCAN+rVV10 gave no result here. The search hadn't ended after 139 DFT calculations."}, {"cell": 4, "atoms_M_and_X": [74, 65], "chosen_for": "being typical", "outcome": "The path has one saddle.", "over_the_free_gas_and_the_bare_film_eV": {"before the top": {"r²SCAN+rVV10": -0.53, "r²SCAN": -0.35, "rev-vdW-DF2": -0.49, "PBE0-D3(BJ)": -0.57}, "top": {"r²SCAN+rVV10": 1.38, "r²SCAN": 1.58, "rev-vdW-DF2": 1.23, "PBE0-D3(BJ)": 1.54}, "products": {"r²SCAN+rVV10": 1.02, "r²SCAN": 1.22, "rev-vdW-DF2": 1.0, "PBE0-D3(BJ)": 1.12}}, "barrier_eV": {"r²SCAN+rVV10": 1.91, "r²SCAN": 1.93, "rev-vdW-DF2": 1.72, "PBE0-D3(BJ)": 2.11}, "r²SCAN+rVV10": {"zero-point_energies_to_add_eV": {"before the top": 0.07, "top": -0.08, "products": -0.04}, "top's_imaginary_wavenumber_with_the_rest_of_the_film_held_per_cm": 297, "bare_film": {"M's_neighbours_Å": "Se 2.31, As 2.47", "X's_neighbours_Å": "Se 2.31, As 2.43", "angles_at_X_from_M_degrees": [103], "distances_Å": {"M–X": 2.31}, "Bader_charges": {"M": -0.18, "X": -0.14}, "gap_at_Γ_eV": {"r²SCAN+rVV10": 1.32, "PBE0-D3(BJ)": 2.53}}, "before the top": {"distances_Å": {"M–X": 2.32, "M–Y": 3.3, "Y–H": 0.98, "X–H": 3.34}, "Bader_charges": {"M": -0.2, "X": -0.14, "Y": -1.3, "H": 0.62}, "Y's_neighbours_Å": "H 0.98, H 0.98", "gap_at_Γ_eV": {"r²SCAN+rVV10": 1.29, "PBE0-D3(BJ)": 2.51}}, "top": {"distances_Å": {"M–X": 3.99, "M–Y": 1.92, "Y–H": 1.4, "X–H": 1.61}, "Bader_charges": {"M": 0.21, "X": -0.38, "Y": -1.08, "H": 0.29}, "other_bonds_changed": {"made": {"Se–Se(M)": 1}}, "gap_at_Γ_eV": {"r²SCAN+rVV10": 1.26, "PBE0-D3(BJ)": 2.47}}, "products": {"distances_Å": {"M–X": 3.62, "M–Y": 1.82, "Y–H": 2.63, "X–H": 1.53}, "Bader_charges": {"M": 0.31, "X": -0.21, "Y": -1.09, "H": 0.04}, "Y's_neighbours_Å": "H 0.98, Se 1.82", "gap_at_Γ_eV": {"r²SCAN+rVV10": 1.4, "PBE0-D3(BJ)": 2.62}}, "atoms_about_M_at_the_top_Å": "Se(M) 0.00 0.00 0.00; O(Y) 1.89 -0.30 -0.05; H 2.07 -1.03 -0.68; As -0.77 -2.38 -0.35; H(H) 2.28 -0.61 1.27; Se -2.37 1.15 -0.77; As 0.55 -0.65 3.67; Se(X) 2.72 -0.87 2.79", "rates": {"25 °C": {"log10_prefactor_per_s": 14.9, "log10_rate_once_there_per_s": -17.4, "log10_rate_at_1_bar_per_s": -17.5, "its_range_over_the_methods": [-20.8, -14.5], "free_energy_of_reaction_eV": 1.39}, "400 °C": {"log10_prefactor_per_s": 13.6, "log10_rate_once_there_per_s": -0.7, "log10_rate_at_1_bar_per_s": -4.6, "its_range_over_the_methods": [-6.1, -3.5], "free_energy_of_reaction_eV": 1.93}, "900 °C": {"log10_prefactor_per_s": 13.2, "log10_rate_once_there_per_s": 5.0, "log10_rate_at_1_bar_per_s": -0.2, "its_range_over_the_methods": [-1.1, 0.4], "free_energy_of_reaction_eV": 2.6}}}}, {"cell": 4, "atoms_M_and_X": [98, 88], "chosen_for": "low products", "outcome": "r²SCAN+rVV10's search for the path failed here. The search hadn't ended after 201 DFT calculations. A separate relaxation, from the potential's products, did converge, and only those products are given. With the molecule's atoms taken from the products, the film relaxes 0.16 eV under this bond's reference, so their energy counts from that film. The steps' energies, and any difference from the path's start or end, don't allow for that.", "over_the_free_gas_and_the_bare_film_eV": {"products": {"r²SCAN+rVV10": 0.77, "r²SCAN": 0.97, "rev-vdW-DF2": 0.81, "PBE0-D3(BJ)": 0.81}}, "r²SCAN+rVV10": {"zero-point_energies_to_add_eV": {"products": -0.02}, "bare_film": {"M's_neighbours_Å": "Se 2.33, As 2.43", "X's_neighbours_Å": "Se 2.33, As 2.45", "angles_at_X_from_M_degrees": [108], "distances_Å": {"M–X": 2.33}, "Bader_charges": {"M": -0.15, "X": -0.17}, "gap_at_Γ_eV": {"r²SCAN+rVV10": 1.32, "PBE0-D3(BJ)": 2.53}}, "products": {"distances_Å": {"M–X": 3.16, "M–Y": 1.81, "Y–H": 5.91, "X–H": 1.48}, "Bader_charges": {"M": 0.32, "X": -0.07, "Y": -1.09, "H": -0.05}, "Y's_neighbours_Å": "H 0.98, Se 1.81", "gap_at_Γ_eV": {"r²SCAN+rVV10": 1.38, "PBE0-D3(BJ)": 2.57}}, "atoms_about_M_in_the_products_Å": "Se(M) 0.00 0.00 0.00; O(Y) -1.51 1.00 0.00; H -2.25 0.37 -0.09; As 0.56 0.00 2.41; Se(X) 2.87 -1.22 -0.51; H(H) 3.88 -1.36 0.56; As 3.65 -3.24 -1.57", "rates": {"25 °C": {"free_energy_of_reaction_eV": 1.17}, "400 °C": {"free_energy_of_reaction_eV": 1.72}, "900 °C": {"free_energy_of_reaction_eV": 2.39}}}}, {"cell": 5, "atoms_M_and_X": [52, 57], "chosen_for": "being typical", "outcome": "The path has one saddle. The products' lowest form is 0.08 eV under the path's own end.", "over_the_free_gas_and_the_bare_film_eV": {"before the top": {"r²SCAN+rVV10": -0.3, "r²SCAN": -0.09, "rev-vdW-DF2": -0.29, "PBE0-D3(BJ)": -0.25}, "top": {"r²SCAN+rVV10": 1.42, "r²SCAN": 1.63, "rev-vdW-DF2": 1.29, "PBE0-D3(BJ)": 1.52}, "products": {"r²SCAN+rVV10": 1.1, "r²SCAN": 1.31, "rev-vdW-DF2": 1.03, "PBE0-D3(BJ)": 1.14}}, "barrier_eV": {"r²SCAN+rVV10": 1.72, "r²SCAN": 1.73, "rev-vdW-DF2": 1.58, "PBE0-D3(BJ)": 1.77}, "r²SCAN+rVV10": {"zero-point_energies_to_add_eV": {"before the top": 0.07, "top": -0.06, "products": -0.01}, "top's_imaginary_wavenumber_with_the_rest_of_the_film_held_per_cm": 526, "bare_film": {"M's_neighbours_Å": "Se 2.37, As 2.41", "X's_neighbours_Å": "Se 2.37, As 2.43", "angles_at_X_from_M_degrees": [101], "distances_Å": {"M–X": 2.37}, "Bader_charges": {"M": -0.18, "X": -0.18}, "gap_at_Γ_eV": {"r²SCAN+rVV10": 1.4, "PBE0-D3(BJ)": 2.58}}, "before the top": {"distances_Å": {"M–X": 2.33, "M–Y": 3.92, "Y–H": 0.98, "X–H": 2.36}, "Bader_charges": {"M": -0.16, "X": -0.19, "Y": -1.24, "H": 0.6}, "Y's_neighbours_Å": "H 0.97, H 0.98", "gap_at_Γ_eV": {"r²SCAN+rVV10": 1.35, "PBE0-D3(BJ)": 2.51}}, "top": {"distances_Å": {"M–X": 3.38, "M–Y": 1.95, "Y–H": 1.36, "X–H": 1.64}, "Bader_charges": {"M": 0.22, "X": -0.4, "Y": -1.08, "H": 0.31}, "gap_at_Γ_eV": {"r²SCAN+rVV10": 1.43, "PBE0-D3(BJ)": 2.62}}, "products": {"distances_Å": {"M–X": 3.2, "M–Y": 1.83, "Y–H": 4.67, "X–H": 1.49}, "Bader_charges": {"M": 0.3, "X": -0.12, "Y": -1.09, "H": -0.04}, "Y's_neighbours_Å": "H 0.99, Se 1.83", "gap_at_Γ_eV": {"r²SCAN+rVV10": 1.42, "PBE0-D3(BJ)": 2.59}}, "atoms_about_M_at_the_top_Å": "Se(M) 0.00 0.00 0.00; O(Y) -1.10 0.89 -1.35; As -0.28 -2.26 -0.64; H(H) -0.41 2.04 -1.16; H -1.98 0.99 -0.95; Se 1.28 -2.19 1.26; Se(X) 0.45 3.31 -0.56; As -1.64 4.35 -0.36", "rates": {"25 °C": {"log10_prefactor_per_s": 14.4, "log10_rate_once_there_per_s": -14.7, "log10_rate_at_1_bar_per_s": -17.9, "its_range_over_the_methods": [-21.4, -15.6], "free_energy_of_reaction_eV": 1.51}, "400 °C": {"log10_prefactor_per_s": 13.0, "log10_rate_once_there_per_s": 0.1, "log10_rate_at_1_bar_per_s": -5.3, "its_range_over_the_methods": [-6.8, -4.2], "free_energy_of_reaction_eV": 2.06}, "900 °C": {"log10_prefactor_per_s": 12.6, "log10_rate_once_there_per_s": 5.2, "log10_rate_at_1_bar_per_s": -0.7, "its_range_over_the_methods": [-1.6, -0.1], "free_energy_of_reaction_eV": 2.76}}}}, {"cell": 5, "atoms_M_and_X": [62, 48], "chosen_for": "being typical", "outcome": "The path has 2 saddles.", "over_the_free_gas_and_the_bare_film_eV": {"before the top": {"r²SCAN+rVV10": -0.4, "r²SCAN": -0.21, "rev-vdW-DF2": -0.36, "PBE0-D3(BJ)": -0.35}, "top": {"r²SCAN+rVV10": 2.18, "r²SCAN": 2.39, "rev-vdW-DF2": 1.94, "PBE0-D3(BJ)": 2.44}, "products": {"r²SCAN+rVV10": 1.19, "r²SCAN": 1.39, "rev-vdW-DF2": 1.17, "PBE0-D3(BJ)": 1.23}}, "barrier_eV": {"r²SCAN+rVV10": 2.58, "r²SCAN": 2.6, "rev-vdW-DF2": 2.3, "PBE0-D3(BJ)": 2.79}, "r²SCAN+rVV10": {"zero-point_energies_to_add_eV": {"before the top": 0.05, "top": -0.08, "products": 0.0}, "top's_imaginary_wavenumber_with_the_rest_of_the_film_held_per_cm": 616, "each_step's_start,_saddle_and_end_over_the_path's_start,_at_the_search's_settings,_eV": [[0.0, 2.55, 2.36], [2.36, 2.51, 1.59]], "bare_film": {"M's_neighbours_Å": "Se 2.36, As 2.39", "X's_neighbours_Å": "Se 2.36, As 2.43", "angles_at_X_from_M_degrees": [108], "distances_Å": {"M–X": 2.36}, "Bader_charges": {"M": -0.18, "X": -0.14}, "gap_at_Γ_eV": {"r²SCAN+rVV10": 1.4, "PBE0-D3(BJ)": 2.58}}, "before the top": {"distances_Å": {"M–X": 2.37, "M–Y": 3.07, "Y–H": 0.97, "X–H": 3.9}, "Bader_charges": {"M": -0.13, "X": -0.13, "Y": -1.26, "H": 0.6}, "Y's_neighbours_Å": "H 0.97, H 0.97", "gap_at_Γ_eV": {"r²SCAN+rVV10": 1.42, "PBE0-D3(BJ)": 2.59}}, "top": {"distances_Å": {"M–X": 2.4, "M–Y": 2.1, "Y–H": 1.85, "X–H": 1.53}, "Bader_charges": {"M": 0.21, "X": 0.05, "Y": -1.1, "H": 0.15}, "gap_at_Γ_eV": {"r²SCAN+rVV10": 1.31, "PBE0-D3(BJ)": 2.44}}, "products": {"distances_Å": {"M–X": 3.6, "M–Y": 1.84, "Y–H": 2.52, "X–H": 1.48}, "Bader_charges": {"M": 0.32, "X": -0.05, "Y": -1.08, "H": -0.02}, "Y's_neighbours_Å": "H 0.97, Se 1.84", "gap_at_Γ_eV": {"r²SCAN+rVV10": 1.43, "PBE0-D3(BJ)": 2.62}}, "atoms_about_M_at_the_top_Å": "Se(M) 0.00 0.00 0.00; O(Y) 1.48 1.43 0.45; Se(X) 1.86 -1.43 0.52; H 1.90 1.67 -0.39; As -1.37 -2.18 -0.09; H(H) 2.34 -0.08 1.06; As 1.55 -2.75 2.65; Se 3.82 0.71 2.86", "rates": {"25 °C": {"log10_prefactor_per_s": 14.0, "log10_rate_once_there_per_s": -29.6, "log10_rate_at_1_bar_per_s": -30.2, "its_range_over_the_methods": [-34.4, -26.0], "free_energy_of_reaction_eV": 1.6}, "400 °C": {"log10_prefactor_per_s": 12.7, "log10_rate_once_there_per_s": -6.6, "log10_rate_at_1_bar_per_s": -10.1, "its_range_over_the_methods": [-12.1, -8.4], "free_energy_of_reaction_eV": 2.14}, "900 °C": {"log10_prefactor_per_s": 12.3, "log10_rate_once_there_per_s": 1.2, "log10_rate_at_1_bar_per_s": -3.1, "its_range_over_the_methods": [-4.2, -2.1], "free_energy_of_reaction_eV": 2.81}}}}, {"cell": 5, "atoms_M_and_X": [81, 83], "chosen_for": "a low top", "outcome": "The path has one saddle. The barrier counts from another minimum of the molecule's, which lies 0.02 eV under the path's start.", "over_the_free_gas_and_the_bare_film_eV": {"before the top": {"r²SCAN+rVV10": -0.23, "r²SCAN": -0.03, "rev-vdW-DF2": -0.25, "PBE0-D3(BJ)": -0.18}, "top": {"r²SCAN+rVV10": 1.15, "r²SCAN": 1.34, "rev-vdW-DF2": 1.08, "PBE0-D3(BJ)": 1.22}, "products": {"r²SCAN+rVV10": 1.02, "r²SCAN": 1.21, "rev-vdW-DF2": 0.96, "PBE0-D3(BJ)": 1.07}}, "barrier_eV": {"r²SCAN+rVV10": 1.38, "r²SCAN": 1.37, "rev-vdW-DF2": 1.33, "PBE0-D3(BJ)": 1.4}, "r²SCAN+rVV10": {"zero-point_energies_to_add_eV": {"before the top": 0.06, "top": -0.04, "products": -0.01}, "top's_imaginary_wavenumber_with_the_rest_of_the_film_held_per_cm": 125, "bare_film": {"M's_neighbours_Å": "As 2.42, Se 2.46", "X's_neighbours_Å": "As 2.41, Se 2.46", "angles_at_X_from_M_degrees": [80], "distances_Å": {"M–X": 2.46}, "Bader_charges": {"M": -0.12, "X": -0.25}, "gap_at_Γ_eV": {"r²SCAN+rVV10": 1.4, "PBE0-D3(BJ)": 2.58}}, "before the top": {"distances_Å": {"M–X": 2.45, "M–Y": 5.0, "Y–H": 0.98, "X–H": 4.07}, "Bader_charges": {"M": -0.11, "X": -0.25, "Y": -1.25, "H": 0.6}, "Y's_neighbours_Å": "H 0.97, H 0.98", "gap_at_Γ_eV": {"r²SCAN+rVV10": 1.36, "PBE0-D3(BJ)": 2.53}}, "top": {"distances_Å": {"M–X": 3.67, "M–Y": 2.04, "Y–H": 1.62, "X–H": 1.53}, "Bader_charges": {"M": 0.12, "X": -0.25, "Y": -1.1, "H": 0.17}, "gap_at_Γ_eV": {"r²SCAN+rVV10": 1.37, "PBE0-D3(BJ)": 2.55}}, "products": {"distances_Å": {"M–X": 3.79, "M–Y": 1.91, "Y–H": 2.41, "X–H": 1.48}, "Bader_charges": {"M": 0.22, "X": -0.09, "Y": -1.11, "H": -0.02}, "Y's_neighbours_Å": "H 0.98, Se 1.91", "gap_at_Γ_eV": {"r²SCAN+rVV10": 1.42, "PBE0-D3(BJ)": 2.6}}, "atoms_about_M_at_the_top_Å": "Se(M) 0.00 0.00 0.00; O(Y) -2.04 0.13 -0.01; As -0.67 2.11 -0.93; H -2.37 -0.55 -0.62; Se 2.71 0.14 -0.07; H(H) -2.26 -0.09 1.58; As -1.42 -2.64 1.83; Se(X) -2.02 -0.64 2.99", "rates": {"25 °C": {"log10_prefactor_per_s": 13.7, "log10_rate_once_there_per_s": -9.6, "log10_rate_at_1_bar_per_s": -13.5, "its_range_over_the_methods": [-16.7, -12.4], "free_energy_of_reaction_eV": 1.43}, "400 °C": {"log10_prefactor_per_s": 12.5, "log10_rate_once_there_per_s": 2.2, "log10_rate_at_1_bar_per_s": -3.3, "its_range_over_the_methods": [-4.7, -2.8], "free_energy_of_reaction_eV": 1.98}, "900 °C": {"log10_prefactor_per_s": 12.2, "log10_rate_once_there_per_s": 6.2, "log10_rate_at_1_bar_per_s": 0.4, "its_range_over_the_methods": [-0.4, 0.7], "free_energy_of_reaction_eV": 2.66}}}}], "run_times": ["r²SCAN+rVV10 relaxation of the film alone, in VASP, 5 runs (105 atoms): 511 to 1,523 s each on 16 vCPUs (AMD EPYC, Intel Xeon).", "a search for the reaction's paths with the learned potential PET-MAD and D3(BJ), 5 runs (108 atoms): 1,871 to 5,585 s each on 8 vCPUs (AMD EPYC).", "r²SCAN+rVV10 search for the saddle and its two sides, in VASP, with the learned potential PET-MAD choosing the steps, 8 runs (108 atoms): 3,190 to 28,893 s each on 16 vCPUs (AMD EPYC, Intel Xeon).", "r²SCAN+rVV10 relaxation of the products, in VASP, with the learned potential PET-MAD choosing the steps, 8 runs (108 atoms): 574 to 1,464 s each on 16 vCPUs (AMD EPYC, Intel Xeon).", "single points in r²SCAN+rVV10, then rev-vdW-DF2, then r²SCAN, then PBE0-D3(BJ), in VASP, 24 runs (3 to 108 atoms): 158 to 10,967 s each on 16 vCPUs (AMD EPYC, Intel Xeon).", "r²SCAN+rVV10 vibrations of the reacting atoms, by finite differences, in VASP, 26 runs (105 to 108 atoms): 1,100 to 5,485 s each on 16 vCPUs (AMD EPYC, Intel Xeon).", "r²SCAN+rVV10 single points with no spin, opposed spins and as a triplet, in VASP, 13 runs (108 atoms): 793 to 1,715 s each on 16 vCPUs (AMD EPYC, Intel Xeon).", "r²SCAN+rVV10 relaxation of the film once the gas is taken out, in VASP, with the learned potential PET-MAD choosing the steps, 8 runs (105 atoms): 472 to 1,079 s each on 16 vCPUs (AMD EPYC, Intel Xeon).", "r²SCAN+rVV10 relaxation and vibrations of the free gas, in VASP (3 atoms): 507 s on 16 vCPUs (Intel Xeon)."]}